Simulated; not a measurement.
{"fragment": "SiH2F2", "formula": "SiH2F2", "face": "CoSi₂(110)", "about": "Part of a network of reactions for the thermal atomic layer deposition of CoSi2 on itself. The slab was cut from the crystal at rev-vdW-DF2's lattice (a = 5.349 Å), and is 7.6 Å thick, with its lowest 60% of atoms held and Co and Si outermost. In rev-vdW-DF2 its surface energy is 16% above that of the lowest face that was tried, (111), at chemical potentials midway between those of the film's equilibria with its two neighbouring solids. In rev-vdW-DF2's tests of this slab with Cl, CO and an adatom, a finer k-mesh than the energies' moved an energy of adsorption by up to 0.03 eV (1.8%), a wider cell (where the site was the same) by 0.02 eV (1.3%), and more held layers by 0.03 eV (1.8%), where the percentages are of those energies' mean size.", "method": "Plane-wave PAW DFT. rev-vdW-DF2 made the structures and vibrations, from starts that learned potentials proposed, and r²SCAN+rVV10, optB88-vdW and RPBE are single points on those structures. optB88-vdW is close kin to rev-vdW-DF2, so their agreement shows little, and RPBE has no dispersion, so it binds large fragments too weakly. A star marks what is adsorbed. Each fragment is alone in its cell on a clean face, where a film that grows is crowded and rough. Energies are electronic, with no zero-point energy unless they say so. The slab is Co30Si60, with its lowest 54 atoms held, in a cell of 1.21 nm² by 25 Å, with a dipole correction. Its k-mesh is 2×2 shifted for structures and 3×3 shifted for energies, which are extrapolated from a Gaussian smearing of 0.2 eV. Each energy had a search for lower electronic states. rev-vdW-DF2's also tested for a magnet, and the other methods have spin only where it found one. Free molecules and solids were relaxed in rev-vdW-DF2 too, in cells and meshes of their own, and each method has one cutoff for them and the slab. Atoms count as bonded within 1.22 times the sum of their covalent radii plus 0.1 Å, and hollows of different stacking aren't told apart. Wavenumbers are with the slab held still, so by the reduced mass the stretch of a bond to one of its atoms is too low, by up to about half where that atom is much the lighter.", "search": "The learned potential PET-MAD relaxed 112 starts, which were made by bringing the free molecule down onto the face, so a form that lies behind a barrier isn't among them. It then tried 64 changes to the lowest. Another learned potential relaxed 144 more starts. DFT relaxed 5 of the proposed structures.", "known_errors": ["Against 9 binding energies of H, O and small molecules on Ru, Rh and Ir, derived from measurements, the mean absolute error was 0.33 eV (29% of the mean size) in rev-vdW-DF2, 0.49 (43%) in r²SCAN+rVV10, 0.33 (29%) in optB88-vdW and 0.29 (25%) in RPBE. In rev-vdW-DF2, all of them were too strong. RPBE's error is mostly that of NH₃ and two alkanes, which it binds too weakly or not at all. In rev-vdW-DF2, 7 differences between them of over 0.2 eV (0.61 on average) were 25% off, and 100% had the right sign. So rev-vdW-DF2 missed our pass mark (0.2 eV and 25%, with differences under 50% off and 85% right in sign). Trends between faces are barely tested. No measured case had a halogen, a precursor or a large ligand, or was on Mo or a compound.", "A random 75 early fragments were searched again, about three times as hard and from another seed. In rev-vdW-DF2 that found a state over 0.1 eV lower (3% of a mean formation energy) in 6 of them, by at most 0.8 eV. The larger ones among them had had about 50 to 65 starts on PET-MAD, where later ones have 112."], "first_starts_that_became_something_else_on_PET-MAD": {"SiHF2* + H*": 45}, "run_times": ["a search for a fragment's poses with the learned potential PET-MAD (95 atoms): 746 s on 16 vCPUs (AMD EPYC).", "relaxations with a learned potential, and not DFT (95 atoms): 20 s on one shared H100.", "rev-vdW-DF2 relaxation of a slab, 6 runs (90 to 95 atoms): 25 to 535 s each on 16 vCPUs (AMD EPYC, Intel Xeon).", "rev-vdW-DF2 single point on a slab, with a search for lower electronic states, 2 runs (90 atoms): 59 to 470 s each on 16 vCPUs (AMD EPYC, Intel Xeon).", "r²SCAN+rVV10 single point on a slab, with a search for lower electronic states (90 atoms): 132 s on 16 vCPUs (AMD EPYC).", "optB88-vdW single point on a slab, with a search for lower electronic states (90 atoms): 154 s on 16 vCPUs (Intel Xeon).", "RPBE single point on a slab, with a search for lower electronic states (90 atoms): 38 s on 16 vCPUs (AMD EPYC)."]}